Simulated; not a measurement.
{"formula": "PdGe", "space_group": "Pnma", "property": "relaxed structure and ground state", "method": {"name": "PBE", "program": "dft", "in_general": "The crystal is relaxed with density functional theory in a plane-wave PAW code, using PBE, a GGA functional, with spin. DFT starts from a learned potential's guess (PET-MAD or PET-OMat) where that lies near the starting structure, and from the starting structure too where the guess goes far. A few collinear magnetic orders are tried wherever a moment survives, and the relaxation keeps the starting symmetry unless such an order lowers it. All this is at 0 K, for perfectly ordered crystals, without zero-point energy, spin–orbit coupling, a Hubbard U or long-range dispersion forces."}, "values": {"volume_Å3_per_atom": 16.59, "density_g_per_cm3": 8.96, "formation_energy_eV_per_atom": -0.454, "band_gap_eV": 0.0, "magnetic_order": "none"}, "structure": {"cell": {"a": 5.859, "b": 3.569, "c": 6.347}, "sites": [["Pd", "4c", 0.0038, 0.25, 0.1906], ["Ge", "4c", 0.1862, 0.25, 0.5774]], "relaxed_in": "PBE", "starting_structure": "a measured one from the Crystallography Open Database", "before_relaxation": {"space_group": "Pnma", "cell": {"a": 5.782, "b": 3.481, "c": 6.259}, "sites": [["Pd", "4c", 0.005, 0.25, 0.188], ["Ge", "4c", 0.19, 0.25, 0.575]]}}, "measured": ["Measured at an unlisted temperature: a = 5.782 Å, b = 3.481 Å and c = 6.259 Å (Zeitschrift für Metallkunde 41, 358, 1950; COD 1541126). The relaxed volume is 5.3% larger. In the measured cell, the relaxed fractional coordinates put every atom within 0.03 Å of its measured place."], "notes_on_the_results": {"notes": ["Relaxed PdGe: space group Pnma, 8 atoms in the primitive cell, 16.59 Å³ per atom, 8.96 g/cm³", "Neighbours: Pd has 6 Ge at 2.52 to 2.68 Å and 4 Pd (2 at 3.01 and 2 at 3.02 Å). Ge has 6 Pd at 2.52 to 2.68 Å and 2 Ge at 2.99 Å.", "Formation energy: −0.454 eV per atom, from fcc Pd (space group Fm-3m) and Ge (space group Fd-3m).", "Magnetism: no moments. No lower state came from starting with parallel spins.", "Band gap (PBE): none, so it is a metal. The density of states at the Fermi level, averaged over about 0.1 eV, is 0.28 per eV per atom."]}, "run_times": {"this_calculation": ["PBE single point, 5 runs (8 atoms): from 6 s (72 k-points, spin-polarised) to 16 s (660 k-points) on 4 vCPUs (AMD EPYC), summing to 49 s.", "PBE relaxation (8 atoms, 320 k-points, 6 steps): 14 s on 4 vCPUs (AMD EPYC).", "PBE single point with band energies (8 atoms, 320 k-points, bands at 282 k-points): 15 s on 4 vCPUs (AMD EPYC).", "Together these used 5.2 vCPU-minutes."]}}